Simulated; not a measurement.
{"formula": "Ca6AuSb2", "space_group": "P-62m", "property": "optical response and colour of a metal", "method": {"name": "r²SCAN+rVV10", "program": "dft", "known_error": "In our tests on 21 metals, its reflectance near 633 nm missed the measured one by 4 percentage points in the median, but by 19 to 28 in copper, TiN and AuAl₂, and in an earlier test by 38 in VN."}, "notes": ["The spectrum is that of independent particles, without local fields or spin–orbit coupling. The free electrons' damping isn't calculated, but taken as 0.1 eV. The transitions between bands are smeared by 0.1 eV, and their lifetimes, which would smooth peaks and dips, are left out.", "A reflectance is a flat surface's at normal incidence, and the colour is that of its mirror reflection in daylight. They and ε are means over polarisations. The film is free-standing and has that mean ε, and the sunlight is AM1.5G. The sphere is far smaller than the wavelength, and a value for a range is a mean over photon energy. The dip is the lowest clear local minimum from 390 to 750 nm, and its place is only rough.", "The lowest plasmon is taken as the first energy at which ε₁ rises through zero with an ε₂ under 2, or under 5 if that zero is sharp. The strongest peak of energy loss can lie far higher. Over 8 eV ε₁ often grazes zero, so the plasmon can be many eV wide, and another zero could have counted. Its energy hasn't been tested against measurement."], "caution": "Some of these results are doubtful; see the notes after them.", "values": {"unscreened_plasma_energy_of_free_electrons_eV": 1.66, "least_unscreened_plasma_energy_over_polarisations_eV": 0.49, "polarisation_of_plasmon_and_onset": "along c", "lowest_plasmon_eV": 11.78, "interband_onset_eV": 0.31, "reflectance_percent": {"450 nm": 26, "550 nm": 34, "633 nm": 41, "650 nm": 42}, "permittivity_at_633_nm": {"ε1": -0.73, "ε2": 9.5}, "dip_in_reflectance": {"wavelength_nm": 480, "reflectance_percent": 20}, "interband_ε2": {"0.5 eV": 11, "0.75 eV": 15, "1 eV": 16, "1.25 eV": 25, "1.5 eV": 20, "2 eV": 8.8, "3 eV": 9.6, "5 eV": 4.9}, "plasmonic_quality_−ε1/ε2_at_633_nm": 0.08, "colour_CIELAB": {"L*": 64, "a*": 8, "b*": 11, "C*": 13}, "sunlight_absorbed_by_an_opaque_piece_percent": 57, "daylight_through_a_10_nm_film_percent": 54, "width_of_hyperbolic_range_eV": 0.23, "absorption_of_a_small_sphere_in_water_um2_per_um3": {"400 to 700 nm": 19, "700 to 1350 nm": 7.7}, "mean_interband_ε2_from_800_to_2500_nm": 19}, "structure": {"cell": {"a": 8.257, "c": 4.57}, "sites": [["Ca", "3f", 0.4084, 0, 0], ["Ca", "3g", 0.7527, 0, 0.5], ["Au", "1a", 0, 0, 0], ["Sb", "2d", "1/3", "2/3", 0.5]], "relaxed_in": "r²SCAN+rVV10", "starting_structure": "a calculated one from the Alexandria database"}, "ground_state": {"method": "r²SCAN+rVV10", "program": "dft", "energy_above_hull_meV_per_atom": 19, "magnetic_order": "none"}, "notes_on_the_results": {"notes": ["The free electrons' plasma energy is 1.66 eV (0.5 across c and 2.8 along c). The plasmon is given for light polarised along c, where the crystal conducts best. That polarisation's ε₁ first rises through zero at 0.63 eV, but with an ε₂ of 7.0 that is too damped to count as a plasmon. The lowest zero that is sharp, or has little loss, is the plasmon at 11.78 eV.", "Up to 8 eV, the mean ε₂ of the transitions between bands has local peaks of 28 at 1.3 eV, 8.9 at 3.1 eV, 9.2 at 4.5 eV and 5.6 at 5.8 eV. For light polarised along c, the ε₂ of the transitions between bands first reaches 1 at 0.31 eV. A clear window, in which it stays under 1 just above the plasmon, is looked for only where the plasmon lies under 5 eV.", "At 633 nm, by axis, ε is −1.9 + 12i across c and 1.6 + 5.5i along c. Depending on the polarisation, it reflects 48% across c and 28% along c, a contrast of 21 points by the unrounded values.", "Between 0.5 and 5 eV, a small sphere of it in water absorbs with its most prominent peak at 2.36 eV, where its cross-section for each volume is 29 μm² per μm³ and ε is −0.54 + 5.5i for the polarisation that absorbs most. By 5 eV that cross-section has risen further, to 90. The sphere's plasmon needs ε₁ near −3.5 and a small ε₂.", "From 0.3 eV, the lowest energy that is looked at, to 0.53 eV the crystal is hyperbolic: ε₁ is negative for one polarisation and positive for another, and in both larger in size than ε₂. The loss matters least at 0.33 eV, where ε is 32 + 5.5i across c and −48 + 21i along c. Its upper end is set by the negative ε₁, and just beyond it ε is −7.6 + 8.0i along c.", "Its free electrons move almost only along one direction. Such a metal often opens a gap by a Peierls distortion, which needs a larger cell or less symmetry than the relaxation allows."]}, "run_times": {"this_property": ["r²SCAN+rVV10 single point with independent-particle optics (9 atoms, 270 k-points, 158 bands, k·p interpolation between the k-points): 1.8 min on 4 vCPUs (AMD EPYC)."]}}